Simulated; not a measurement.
{"material": "amorphous Ca₀.₉Al₀.₁O₁.₀₅ on GaAs", "family": "amorphous insulators on silicon, germanium and other cubic channels", "design": {"channel": "GaAs", "host": "Ca", "guest": "Al", "share": 0.1, "nitrogen": 0}, "what": "one cell of amorphous Ca₀.₉Al₀.₁O₁.₀₅", "formula": "Al6Ca49O58", "method": "Quenched from the melt with the learned potential PET-MAD, which also gave the vibrations, and relaxed with its cell in r²SCAN (our DFT code). The gap with vibrations is from one snapshot, so its difference from the gap at rest is noisy. A gap is at Γ. It passes over one filled level for every 20 anions, and up to as many empty ones that are spread over fewer than ten atoms. Our DFT code is version 0.2.0, and VASP is version 6.6.1, in our patched build r10. PET-MAD gives forces in two ways, as the gradient of its energy and by a quicker direct prediction, which needn't agree with it. This cell was quenched with the gradient, and the glasses in the method's own check against measurements with the direct forces. The optical permittivity is from r²SCAN in VASP.", "check_against_measurements": {"summary": "This method failed its check, against internal photoemission from one group on 12 channels and photoemission from seven groups on silicon. Between channels, a change in the insulator's conduction edge over the channel's valence edge was 0.68 eV off (root mean square), where 0.5 was allowed and predicting no change gives 0.70. A change of insulator was 0.69 eV off for electrons, against 0.64, and 0.87 for holes, against 0.92. Without silica, both were about twice as far off as predicting no change. Against internal photoemission, the conduction edges of insulators other than silica lay 0.5 eV too low on silicon, on average, and 0.5 eV too high on germanium. Barriers for holes were 0.7 eV too high on average, and Al₂O₃'s and HfO₂'s on silicon 0.9 to 2.3 eV too high. Nine of the alloy channels weren't compared, SiGe among them. The channel's gap, which the barrier for electrons subtracts, is unchecked, as are the density, the permittivity and the bonds.", "properties": {}}, "caveats": ["By our own rule, a cell is partly crystallised if its cations' strongest Bragg peak is over half a perfect crystal's. Glassy ones have 0.15 to 0.4 of it, and some lie between.", "The hybrid's gaps of these glasses can miss those of real films by about 2 eV either way. Silica's is 9.9 eV against a measured 8.9 (Afanas'ev and Stesmans, 2000)."], "quench_ps": 13.8, "partly_crystallised": false, "density_g_cm3": 2.962, "optical_permittivity_zz": 3.248, "gap_ev": {"r2scan": 3.167, "hse06": 4.141, "dielectric_dependent_pbe0": 5.369, "dielectric_dependent_pbe0_with_vibrations": 4.976}, "cations": {"Al": {"anions_around": 4.0, "median_bond_angstrom": 1.779}, "Ca": {"anions_around": 5.327, "median_bond_angstrom": 2.354}}, "largest_force_left_ev_angstrom": 0.019, "structure_from_learned_potential": {"lattice_angstrom": [[12.0, 0.0, 0.0], [0.0, 12.0, 0.0], [0.0, 0.0, 12.0]], "sites_fractional": [["O", 0.003, 0.9242, 0.2379], ["O", 0.4099, 0.0597, 0.9026], ["O", 0.8014, 0.4655, 0.342], ["Ca", 0.7991, 0.3207, 0.7195], ["O", 0.4098, 0.1741, 0.631], ["Ca", 0.7409, 0.7327, 0.1449], ["Ca", 0.268, 0.7106, 0.9846], ["Ca", 0.1395, 0.8687, 0.8199], ["Ca", 0.0521, 0.2472, 0.4869], ["Ca", 0.5425, 0.1025, 0.5145], ["Ca", 0.9827, 0.8967, 0.0578], ["O", 0.581, 0.3343, 0.0867], ["O", 0.7832, 0.756, 0.3268], ["O", 0.2974, 0.6821, 0.5171], ["O", 0.0171, 0.1835, 0.2933], ["Ca", 0.4705, 0.8247, 0.505], ["Ca", 0.1159, 0.0256, 0.3474], ["Ca", 0.9638, 0.9139, 0.6291], ["O", 0.6426, 0.7645, 0.5788], ["Ca", 0.2758, 0.0236, 0.0395], ["O", 0.1602, 0.2833, 0.8699], ["Ca", 0.2334, 0.0726, 0.5764], ["Ca", 0.1799, 0.2863, 0.2633], ["Ca", 0.419, 0.5539, 0.4374], ["O", 0.1447, 0.8445, 0.4074], ["O", 0.1373, 0.5612, 0.7119], ["O", 0.4156, 0.3307, 0.862], ["Ca", 0.9721, 0.7632, 0.3457], ["Ca", 0.9316, 0.3505, 0.255], ["Ca", 0.8207, 0.0488, 0.8689], ["O", 0.1232, 0.8001, 0.6346], ["O", 0.5786, 0.8156, 0.089], ["Al", 0.0598, 0.6701, 0.6436], ["O", 0.2999, 0.4437, 0.3381], ["O", 0.1047, 0.3946, 0.1219], ["O", 0.3188, 0.7736, 0.8208], ["Ca", 0.2709, 0.3536, 0.0079], ["O", 0.8997, 0.2165, 0.8538], ["Al", 0.0435, 0.575, 0.8323], ["O", 0.6667, 0.2125, 0.6226], ["O", 0.6521, 0.1303, 0.9161], ["Al", 0.6697, 0.8829, 0.6675], ["O", 0.5117, 0.5833, 0.7926], ["O", 0.6908, 0.4889, 0.5765], ["Ca", 0.4517, 0.3584, 0.2267], ["Ca", 0.6738, 0.621, 0.7006], ["Ca", 0.5291, 0.4605, 0.9614], ["Ca", 0.5909, 0.713, 0.9254], ["Al", 0.6515, 0.1592, 0.267], ["O", 0.6929, 0.8533, 0.8107], ["O", 0.8871, 0.2983, 0.5564], ["O", 0.1229, 0.5863, 0.9529], ["Ca", 0.6386, 0.9819, 0.0342], ["O", 0.2509, 0.1637, 0.4001], ["Ca", 0.2334, 0.5397, 0.1822], ["Ca", 0.5205, 0.4033, 0.7132], ["O", 0.7645, 0.2397, 0.206], ["O", 0.7373, 0.0762, 0.3612], ["Ca", 0.3997, 0.0992, 0.2874], ["Ca", 0.9938, 0.5798, 0.0961], ["O", 0.8492, 0.4419, 0.0478], ["Ca", 0.4896, 0.6183, 0.1867], ["Ca", 0.2243, 0.398, 0.7302], ["Ca", 0.3446, 0.6327, 0.7031], ["Ca", 0.3813, 0.9337, 0.7551], ["Al", 0.2218, 0.8098, 0.5246], ["Ca", 0.8572, 0.7782, 0.8718], ["O", 0.0238, 0.0672, 0.5513], ["O", 0.9356, 0.4761, 0.8424], ["O", 0.0512, 0.4074, 0.3936], ["O", 0.1663, 0.8699, 0.013], ["Ca", 0.5609, 0.1276, 0.7588], ["O", 0.0878, 0.6449, 0.2495], ["Ca", 0.4589, 0.8564, 0.2332], ["O", 0.3283, 0.2198, 0.1347], ["Ca", 0.6708, 0.3585, 0.4441], ["O", 0.5493, 0.2273, 0.356], ["O", 0.8999, 0.7327, 0.0501], ["Ca", 0.6998, 0.4438, 0.183], ["O", 0.5134, 0.7109, 0.3579], ["O", 0.7538, 0.6273, 0.8709], ["O", 0.5484, 0.9645, 0.6577], ["Ca", 0.186, 0.8173, 0.2169], ["Ca", 0.0571, 0.1537, 0.7566], ["O", 0.5661, 0.0874, 0.1695], ["O", 0.3818, 0.4851, 0.086], ["Ca", 0.8781, 0.0741, 0.2237], ["O", 0.3743, 0.4556, 0.6096], ["Ca", 0.0053, 0.338, 0.959], ["O", 0.9635, 0.9419, 0.8152], ["O", 0.2057, 0.0327, 0.7627], ["O", 0.8252, 0.0002, 0.0505], ["O", 0.7806, 0.9495, 0.5931], ["O", 0.328, 0.7104, 0.164], ["Ca", 0.6967, 0.8968, 0.4105], ["Ca", 0.3125, 0.1839, 0.7965], ["Ca", 0.9014, 0.4743, 0.4955], ["Ca", 0.7402, 0.2655, 0.0054], ["O", 0.0004, 0.6376, 0.5168], ["Al", 0.8008, 0.497, 0.9143], ["O", 0.5127, 0.9621, 0.3889], ["O", 0.983, 0.6942, 0.7672], ["Ca", 0.6781, 0.6222, 0.4124], ["O", 0.3003, 0.9657, 0.2124], ["O", 0.5607, 0.4809, 0.3245], ["Ca", 0.4896, 0.1898, 0.0177], ["Ca", 0.821, 0.1254, 0.5279], ["Ca", 0.3287, 0.3002, 0.5086], ["O", 0.6998, 0.402, 0.8607], ["O", 0.1798, 0.2584, 0.6276], ["Ca", 0.1473, 0.5593, 0.4147], ["O", 0.3181, 0.9078, 0.5713], ["O", 0.6326, 0.5865, 0.0746]]}, "structure_after_r2scan": {"lattice_angstrom": [[12.021, 0.029, -0.165], [0.029, 12.184, 0.189], [-0.165, 0.189, 11.693]], "sites_fractional": [["O", 0.0085, 0.9242, 0.2264], ["O", 0.4279, 0.056, 0.9075], ["O", 0.8078, 0.467, 0.3422], ["Ca", 0.8004, 0.3048, 0.7262], ["O", 0.4075, 0.1756, 0.6325], ["Ca", 0.7513, 0.7773, 0.1397], ["Ca", 0.2792, 0.692, 0.9891], ["Ca", 0.144, 0.8551, 0.8206], ["Ca", 0.044, 0.2334, 0.4886], ["Ca", 0.5367, 0.1039, 0.5125], ["Ca", 0.9859, 0.891, 0.0456], ["O", 0.5843, 0.3424, 0.0859], ["O", 0.7892, 0.7663, 0.3289], ["O", 0.3019, 0.6876, 0.5167], ["O", 0.0196, 0.1783, 0.2912], ["Ca", 0.47, 0.8253, 0.5118], ["Ca", 0.1391, 0.026, 0.314], ["Ca", 0.9575, 0.913, 0.6422], ["O", 0.6416, 0.7702, 0.5961], ["Ca", 0.2775, 0.0008, 0.0131], ["O", 0.1594, 0.2804, 0.8749], ["Ca", 0.2329, 0.0706, 0.5805], ["Ca", 0.1834, 0.2913, 0.2669], ["Ca", 0.4416, 0.5515, 0.4466], ["O", 0.1515, 0.8554, 0.4014], ["O", 0.1337, 0.5645, 0.7092], ["O", 0.4147, 0.3276, 0.8669], ["Ca", 0.9802, 0.7649, 0.3444], ["Ca", 0.9309, 0.3405, 0.2509], ["Ca", 0.815, 0.0402, 0.8818], ["O", 0.1208, 0.802, 0.6293], ["O", 0.5642, 0.8156, 0.0879], ["Al", 0.0576, 0.6744, 0.6375], ["O", 0.3115, 0.442, 0.343], ["O", 0.1018, 0.3968, 0.1253], ["O", 0.3255, 0.7703, 0.8255], ["Ca", 0.2705, 0.3636, 0.0064], ["O", 0.9014, 0.2082, 0.8671], ["Al", 0.0406, 0.5765, 0.8297], ["O", 0.666, 0.2111, 0.621], ["O", 0.6586, 0.138, 0.9161], ["Al", 0.667, 0.8874, 0.6805], ["O", 0.5042, 0.5811, 0.789], ["O", 0.6146, 0.4932, 0.5559], ["Ca", 0.4598, 0.3657, 0.2297], ["Ca", 0.6587, 0.6086, 0.6924], ["Ca", 0.5262, 0.4677, 0.9553], ["Ca", 0.5899, 0.7153, 0.9207], ["Al", 0.6557, 0.1583, 0.265], ["O", 0.6895, 0.8693, 0.8307], ["O", 0.874, 0.3038, 0.5473], ["O", 0.1222, 0.583, 0.9534], ["Ca", 0.6114, 0.9831, 0.0197], ["O", 0.2539, 0.1585, 0.4011], ["Ca", 0.2399, 0.5412, 0.1883], ["Ca", 0.5078, 0.4022, 0.7055], ["O", 0.7714, 0.2329, 0.2036], ["O", 0.738, 0.069, 0.3628], ["Ca", 0.4021, 0.1034, 0.2776], ["Ca", 0.995, 0.5763, 0.1018], ["O", 0.8504, 0.4403, 0.0424], ["Ca", 0.4991, 0.6312, 0.1805], ["Ca", 0.2045, 0.3943, 0.7249], ["Ca", 0.3364, 0.6281, 0.7057], ["Ca", 0.3875, 0.931, 0.761], ["Al", 0.2246, 0.8131, 0.5238], ["Ca", 0.8532, 0.7736, 0.8693], ["O", 0.0066, 0.0752, 0.587], ["O", 0.9357, 0.4757, 0.8329], ["O", 0.0683, 0.3985, 0.4001], ["O", 0.1699, 0.8513, 0.0124], ["Ca", 0.5593, 0.1293, 0.7596], ["O", 0.0959, 0.6424, 0.2549], ["Ca", 0.4532, 0.857, 0.2371], ["O", 0.3367, 0.2418, 0.1427], ["Ca", 0.6773, 0.3575, 0.448], ["O", 0.559, 0.2308, 0.3529], ["O", 0.904, 0.7282, 0.0496], ["Ca", 0.7038, 0.4573, 0.1751], ["O", 0.5246, 0.718, 0.3639], ["O", 0.7533, 0.627, 0.8565], ["O", 0.5469, 0.9685, 0.6603], ["Ca", 0.1875, 0.812, 0.2123], ["Ca", 0.0573, 0.1392, 0.7717], ["O", 0.5663, 0.0913, 0.1663], ["O", 0.3763, 0.5083, 0.0672], ["Ca", 0.8765, 0.0613, 0.2248], ["O", 0.3494, 0.4537, 0.6132], ["Ca", 0.006, 0.3386, 0.9605], ["O", 0.9667, 0.9379, 0.8345], ["O", 0.2143, 0.0257, 0.788], ["O", 0.8053, 0.964, 0.0617], ["O", 0.7781, 0.9504, 0.6062], ["O", 0.3309, 0.7108, 0.1765], ["Ca", 0.6922, 0.8933, 0.4182], ["Ca", 0.3122, 0.1862, 0.7985], ["Ca", 0.9251, 0.4706, 0.486], ["Ca", 0.7396, 0.2712, 0.0063], ["O", 0.0058, 0.6377, 0.5063], ["Al", 0.8019, 0.498, 0.9039], ["O", 0.508, 0.9641, 0.3901], ["O", 0.981, 0.6977, 0.7614], ["Ca", 0.6839, 0.6214, 0.3988], ["O", 0.2948, 0.9736, 0.2014], ["O", 0.5677, 0.4935, 0.3078], ["Ca", 0.4881, 0.2019, 0.0188], ["Ca", 0.8141, 0.1228, 0.5344], ["Ca", 0.3181, 0.3015, 0.5084], ["O", 0.7015, 0.4059, 0.8466], ["O", 0.1766, 0.2466, 0.6314], ["Ca", 0.1658, 0.5555, 0.4256], ["O", 0.3177, 0.9084, 0.5787], ["O", 0.6345, 0.5941, 0.063]]}, "run_times": ["r²SCAN and HSE06 on the channel's crystal in our DFT code (8 atoms): 46 s on 16 vCPUs (Intel Xeon).", "melt and quench of the insulator on the channel with PET-MAD, 10 runs (254 atoms): 912 to 3,707 s each on 16 vCPUs (AMD EPYC).", "r²SCAN relaxation of the stack in our DFT code, 10 runs (254 atoms): 466 to 1,104 s each on 16 vCPUs (AMD EPYC, Intel Xeon).", "melt, quench and vibrations of the glass with PET-MAD, on its energy's gradient, 6 runs (113 atoms): 3,764 to 3,976 s each on 4 vCPUs (AMD EPYC).", "r²SCAN relaxation of the glass in our DFT code, 6 runs (113 atoms): 104 to 402 s each on 16 vCPUs (AMD EPYC).", "levels of the glass in our DFT code, once with HSE06 and twice with dielectric-dependent PBE0, 6 runs (113 atoms): 264 to 480 s each on 16 vCPUs (AMD EPYC, Intel Xeon)."]}